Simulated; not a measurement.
{"formula": "TlAg4F7", "space_group": "P-1", "property": "Bader charges", "method": {"name": "r²SCAN, with Bader's analysis of the density", "program": "our DFT code", "known_error": "In our tests on over 100 crystals, our DFT code's and VASP's mean charges of an element differed by 0.01 e in the median, and by about 0.3 e at most, in perchlorates, where our DFT code's match a calculation with all the electrons."}, "notes": ["A Bader charge is not an oxidation state: in a salt it's usually smaller, and in an alloy it also counts how the atoms share the space.", "Our own script averages the atoms' charges, and gives any maximum of the density on a bond between two like atoms of a non-metal or metalloid to those atoms.", "The values leave out spin–orbit coupling.", "The remaining notes are on the crystal's structure and ground state.", "r²SCAN puts Cu's and Ag's filled d levels too high, so such a compound's gap is typically 1 to 2 eV too narrow, and can close."], "caution": "The crystal's structure or ground state is in some doubt; see the notes after the results.", "values": {"mean_charges_e": {"Tl": 1.94, "Ag": 0.76, "F": -0.71}, "mean_basin_volumes_Å3": {"Tl": 14.9, "Ag": 18.8, "F": 13.5}}, "structure": {"cell": {"a": 4.405, "b": 5.614, "c": 8.658, "alpha": 61.52, "beta": 89.33, "gamma": 80.35}, "sites": [["Tl", "1a", 0, 0, 0], ["Ag", "2i", 0.1283, 0.7368, 0.4938], ["Ag", "2i", 0.4578, 0.271, 0.2443], ["F", "1d", 0.5, 0, 0], ["F", "2i", 0.092, 0.6138, 0.2399], ["F", "2i", 0.0469, 0.797, 0.8407], ["F", "2i", 0.3861, 0.2111, 0.5648]], "relaxed_in": "r²SCAN", "starting_structure": "a calculated one from the Alexandria database"}, "ground_state": {"method": "r²SCAN", "program": "our DFT code", "energy_above_hull_meV_per_atom": 58, "magnetic_order": "none"}, "notes_on_the_results": {"notes": ["The remaining notes are on the crystal's structure and ground state.", "The crystal's relaxation moved far from the starting structure."]}, "run_times": {"this_property": ["Our DFT code, r²SCAN single point with Bader charges (12 atoms, 240 k-points): 16 s on 16 vCPUs (Intel Xeon)."]}}